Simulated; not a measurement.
{"formula": "CaNiVO(PO4)2", "space_group": "Pnma", "property": "relaxed structure and formation energy", "method": {"name": "r²SCAN+U (U = 2.4 eV on Ni and 1 eV on V)", "program": "dft", "known_error": "On oxides and halides with a U in our tests, it missed measured formation enthalpies by 0.03 eV per atom and volumes by 1% on average. Its competing phases and elements may have used one too. Put on one zero, their energies agreed within 0.13 meV per atom in nine of ten, but about one magnetic run in fifty ended in another state."}, "notes": ["A learned potential took the relaxation's first steps, and DFT finished it. No distortion of lower symmetry was looked for, except any that an order of spins or orbitals brings, so the crystal may be unstable against one.", "The hull is built from a list of measured and predicted phases of these elements, in the same method. Most of those were relaxed by a learned potential and then loosely by DFT, which in a few left the potential's cell as it was.", "The energies of the metals with a U, and of O₂, F₂ and Cl₂, each have a shift that is fitted to measured formation enthalpies.", "A label such as P1 counts that element's sites, in the structure's order.", "The formation energy is relative to fcc Ca, Ni's fitted energy, V's fitted energy, black P (measured enthalpies usually start from red P or else from white P, which lies higher) and O₂'s fitted energy.", "Our list of phases has no other structure of this formula, so none was compared.", "Its gap is called direct or indirect in the zone of the magnetic cell, which is twice as large as the crystal's primitive cell and folds its bands.", "In our tests on oxides, the gap in r²SCAN with a U missed measured ones by 0.5 eV on average, and was about as often too wide as too narrow.", "r²SCAN+U can choose the wrong magnetic order, or give one to a crystal that really has none."], "caution": "Some of these results are doubtful; see the notes after them.", "values": {"formation_energy_eV_per_atom": -2.603, "energy_above_hull_meV_per_atom": 0, "band_gap_eV": 1.85, "gap_is_direct": false, "least_direct_gap_eV": 1.9, "density_g_per_cm3": 3.56, "volume_Å3_per_atom": 11.85, "magnetic_order": "antiferromagnetic", "kind_of_order_is_decided_in_this_method": true, "net_moment_μB_per_formula_unit": 0.0, "dimensions_of_bonding": 3, "is_polar": false, "nearest_neighbours_Å": {"P–O": 1.51, "V–O": 1.68, "Ni–O": 2.02, "Ca–O": 2.3}, "neighbours": {"Ca": "6 O at 2.30 to 2.54 Å [CaO₆ octahedron, uneven bonds, angles 59 to 114°; 1 more O at 2.93 Å]", "Ni": "6 O (2 at 2.02, 2 at 2.04 and 2 at 2.11 Å) [NiO₆ octahedron, angles 75 to 105°]", "V": "6 O (1 at 1.68 and 5 at 1.88 to 2.14 Å) [VO₆ octahedron, uneven bonds, angles 70 to 101°]", "P1 and P2": "4 O at 1.51 to 1.56 Å", "O1": "1 P at 1.51 Å and 1 V at 1.88 Å (P–O–V 174°)", "O2": "1 V at 1.68 Å and 2 Ni at 2.11 Å", "O3, O4 and O7": "1 P at 1.54 to 1.56 Å, 1 V at 2.01 to 2.14 Å (P–O–V 93 to 136°) and 1 Ca at 2.44 to 2.54 Å", "O5": "1 P at 1.53 Å and 2 Ni at 2.02 Å", "O6": "1 P at 1.53 Å, 1 Ni at 2.04 Å (P–O–Ni 130°) and 1 Ca at 2.30 Å"}, "shortest_distances_of_other_pairs_Å": {"Ni–Ni": 3.2, "Ni–V": 3.42, "Ca–Ni": 3.59, "Ca–V": 3.7}, "lowest_mixture_of_other_formulas": [{"formula": "Ca2P2O7", "space_group": "P4_1", "share_of_atoms": 0.357, "formation_energy_eV_per_atom": -3.098}, {"formula": "Ni(VO)2(PO4)2", "space_group": "P2_1/c", "share_of_atoms": 0.341, "formation_energy_eV_per_atom": -2.372, "structure_is_from": "the Materials Project"}, {"formula": "Ni3(PO4)2", "space_group": "P2_1/c", "share_of_atoms": 0.127, "formation_energy_eV_per_atom": -1.996, "structure_is_from": "the Materials Project"}, {"formula": "CaV2O(PO4)2", "space_group": "Pnma", "share_of_atoms": 0.091, "formation_energy_eV_per_atom": -2.79, "structure_is_from": "the Materials Project"}, {"formula": "Ni3V2O8", "space_group": "Cmce", "share_of_atoms": 0.084, "formation_energy_eV_per_atom": -1.895, "structure_is_from": "the Materials Project"}], "energy_above_that_mixture_meV_per_atom": -22}, "measured": ["Measured at an unlisted temperature: a = 14.113 Å, b = 6.407 Å and c = 7.364 Å (Zeitschrift für Naturforschung B 52, 981, 1997; COD 2002835). The relaxed volume is 0.3% smaller. In the measured cell, the relaxed fractional coordinates put every atom within 0.05 Å of its measured place.", "Measured: volume 11.89 Å³/atom (diffraction)."], "structure": {"cell": {"a": 14.109, "b": 6.402, "c": 7.348}, "sites": [["Ca", "4c", 0.219, 0.25, 0.1212], ["Ni", "4a", 0, 0, 0], ["V", "4c", 0.1179, 0.25, 0.656], ["P", "4c", 0.3095, 0.25, 0.6173], ["P", "4c", 0.4366, 0.25, 0.1465], ["O", "4c", 0.0132, 0.25, 0.4969], ["O", "4c", 0.0631, 0.25, 0.8581], ["O", "4c", 0.2322, 0.25, 0.4655], ["O", "4c", 0.2461, 0.25, 0.7906], ["O", "4c", 0.4835, 0.25, 0.3342], ["O", "8d", 0.1302, 0.5519, 0.1115], ["O", "8d", 0.1308, 0.5608, 0.6299]], "relaxed_in": "r²SCAN+U (U = 2.4 eV on Ni and 1 eV on V)", "before_relaxation": {"source": "a measured one from the Crystallography Open Database", "space_group": "Pnma", "cell": {"a": 14.113, "b": 6.407, "c": 7.364}, "sites": [["Ca", "4c", 0.2203, 0.25, 0.1264], ["Ni", "4a", 0, 0, 0], ["V", "4c", 0.118, 0.25, 0.6554], ["P", "4c", 0.3097, 0.25, 0.615], ["P", "4c", 0.4376, 0.25, 0.1471], ["O", "4c", 0.0146, 0.25, 0.4941], ["O", "4c", 0.0618, 0.25, 0.8528], ["O", "4c", 0.233, 0.25, 0.4633], ["O", "4c", 0.246, 0.25, 0.7877], ["O", "4c", 0.4851, 0.25, 0.3365], ["O", "8d", 0.1301, 0.5516, 0.1096], ["O", "8d", 0.1296, 0.5602, 0.6308]]}}, "notes_on_the_results": {"notes": ["Through its 6 O, Ca shares an edge with 1 P, and corners with 2 Ni, 4 V and 4 P. Through its 6 O, Ni shares edges with 2 Ni, and corners with 2 Ca, 2 V and 4 P. Through its 6 O, V shares an edge with 1 P, and corners with 4 Ca, 2 Ni and 3 P. Through its 4 O, P1 shares an edge with 1 V, and corners with 4 Ca and 2 Ni. Through its 4 O, P2 shares an edge with 1 Ca, and corners with 2 Ni and 3 V.", "The relaxed crystal is itself among the listed phases, one from the Materials Project, and the Materials Project or the COD lists a sample in its space group.", "Occupations of the d shells' natural orbitals, out of 1 for each spin, with U = 2.4 eV on Ni and 1 eV on V: Ni, majority 1.00 × 3, 0.99, 0.98 and minority 1.00 × 2, 0.99, 0.13, 0.11; V, majority 0.99, 0.37, 0.27, 0.26, 0.24 and minority 0.31, 0.23, 0.21, 0.16, 0.09.", "The electrons with a U may settle in several states, and this is the lowest that a search found in this cell."]}, "run_times": {"relaxation_and_ground_state": ["The learned potential PET-OMat, first guess at the structure, which DFT may not use (56 atoms): 12 s on 4 vCPUs (AMD EPYC).", "r²SCAN+U single point, 38 runs (spin-polarised): from 17 s (56 atoms, 18 k-points, light settings) to 2.4 min (112 atoms, 32 k-points) on 16 vCPUs, summing to 25 min.", "r²SCAN+U single point (56 atoms, 18 k-points, light settings): 32 s on 4 vCPUs (AMD EPYC).", "r²SCAN+U search for the lowest filling of the orbitals (56 atoms, 4 k-points, spin-polarised, light settings): 4.4 min on 4 vCPUs (AMD EPYC).", "r²SCAN+U search for the lowest filling of the orbitals (112 atoms, 3 k-points, spin-polarised, light settings): 37 s on 16 vCPUs (AMD EPYC).", "r²SCAN+U relaxation (56 atoms, 18 k-points, spin-polarised, 8 steps): 53 s on 16 vCPUs (AMD EPYC).", "r²SCAN+U single point with band energies, 2 runs (112 atoms, 32 k-points, spin-polarised): 3.7 min (bands at 12 k-points) and 5.0 min (bands at 25 k-points) on 16 vCPUs (AMD EPYC).", "Together these used 9.7 vCPU-hours."]}}